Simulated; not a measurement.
{"formula": "Y3Mg3CuZnGa", "space_group": "P-6", "property": "plasma frequency and Fermi velocity", "method": {"name": "r²SCAN", "program": "The DFT code and BoltzTraP2 26.3.1", "known_error": "In our tests on 28 metals, its plasma frequencies missed the measured ones by 13% in the median and were mostly too high, most of all in the magnets Fe and FeSn, at 1.7 and 2.6 times the measured."}, "notes": ["BoltzTraP2 interpolated the bands from 319 irreducible k-points. The sums over the Fermi surface are at 300 K, without spin–orbit coupling. The plasma frequency is Drude's, unscreened. All electrons are taken to have one mean free path λ, which isn't calculated. Correlations that make electrons heavier are left out."], "values": {"plasma_frequency_eV": 3.15, "rms_fermi_velocity_1e5_m_per_s": 3.58, "resistivity_times_mean_free_path_1e-16_ohm_m2": 18.5, "lowest_plasma_frequency_eV": 2.6, "highest_plasma_frequency_eV": 4.03, "resistivity_times_mean_free_path_along_best_axis_1e-16_ohm_m2": 11.4, "resistivity_times_mean_free_path_along_worst_axis_1e-16_ohm_m2": 26.7}, "structure": {"cell": {"a": 7.307, "c": 4.313}, "sites": [["Y", "3j", 0.4145, 0.0047, 0], ["Mg", "3k", 0.0011, 0.7605, 0.5], ["Cu", "1a", 0, 0, 0], ["Zn", "1d", "1/3", "2/3", 0.5], ["Ga", "1f", "2/3", "1/3", 0.5]], "relaxed_in": "r²SCAN", "starting_structure": "a calculated one from the Open Quantum Materials Database"}, "ground_state": {"method": "r²SCAN", "program": "dft", "energy_above_hull_meV_per_atom": 4, "magnetic_order": "none"}, "notes_on_the_results": {"notes": ["The plasma frequency is 2.60 eV in the ab plane and 4.03 along c, with a root mean square of 3.15. On their own k-mesh, these sums have 0.65 states per eV and atom at the Fermi level.", "The resistivity times λ is 26.7 × 10⁻¹⁶ Ω m² in the ab plane and 11.4 along c, with a harmonic mean of 18.5."]}, "run_times": {"this_property": ["r²SCAN single point with band energies (9 atoms, 324 k-points, bands at 54 k-points): 24 s on 4 vCPUs (AMD EPYC).", "r²SCAN single point with band energies, 4 runs (9 atoms, 324 k-points): from 13 s (bands at 120 k-points) to 20 s (bands at 320 k-points) on 16 vCPUs (AMD EPYC), summing to 66 s.", "BoltzTraP2, band interpolation and Boltzmann transport, 3 runs (9 atoms, 6 bands): from 4 s (54 irreducible k-points) to 4 s (319 irreducible k-points) on 4 vCPUs (AMD EPYC), summing to 12 s.", "Together these used 20 vCPU-minutes."]}}